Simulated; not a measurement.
{"formula": "CoBr2", "space_group": "P-3m1", "property": "the elastic constants, and the bulk, shear and Young's moduli", "method": {"name": "small strains, starting from the crystal as relaxed in MS2", "program": "VASP 6.6.1", "run_in": "MS2", "as_run": ["VASP strained the relaxed crystal, in MS2."], "by_quantity": ["bulk modulus: MS2, Hill's mean"], "in_general": "The cell is strained slightly along each independent direction, its atoms are relaxed, and the elastic constants are read from the stresses, in the ground state's own method and magnetic order. The moduli are Hill's means for a dense polycrystal at 0 K. They say how a perfect crystal gives at first, and nothing of when it yields or breaks. Our DFT code, VASP or ABINIT gives the forces and stresses, and our own scripts fit the constants to them. Outside our DFT code they also relax the atoms, and they correct VASP's stress for its cutoff."}, "notes": ["VASP strained the relaxed crystal, in MS2."], "caution": "Some of these results are doubtful; see the notes after them.", "values": {"bulk_modulus_in_GPa": 14, "shear_modulus_in_GPa": 8, "Young's_modulus_in_GPa": 19}, "structure": {"cell": {"a": 3.747, "c": 6.476}, "sites": [["Co", "1a", 0, 0, 0], ["Br", "2d", "1/3", "2/3", 0.218]], "relaxed_in": "MS2", "starting_structure": "a calculated one from the Materials Project"}, "notes_on_the_results": {"notes": ["Elastic constants in GPa (atoms relaxed under strains of about 1%, x along a and y in the plane of a and b, averaged over magnetic domains): C₁₁ = 63.9, C₁₂ = 21.7, C₁₃ = 4.6, C₃₃ = 6.6, C₄₄ = 1.7, C₁₄ = −0.4.", "A polycrystal, by Hill's mean: bulk modulus 14.1 GPa, shear modulus 7.6 GPa, Young's modulus 19.3 GPa, Poisson's ratio 0.27. The crystal is so anisotropic that the mean is only a rough guide, since Reuss's and Voigt's bounds put the bulk modulus between 6.5 and 21.8 GPa and the shear modulus between 3.3 and 11.8 GPa."]}, "run_times": {"this_calculation": ["The learned potential PET-OMat, finite-difference Hessian to precondition DFT's relaxation, 9 runs (12 atoms): 11 to 13 s each on 4 vCPUs, summing to 1.8 min.", "VASP, MS2 relaxation in a fixed cell for the elastic constants, 5 runs (12 atoms, 70 k-points, spin-polarised): from 21 min (3 steps) to 3.2 h (26 steps) on 16 vCPUs, summing to 5.9 h.", "VASP, MS2 relaxation in a fixed cell for the elastic constants, 4 runs (12 atoms, 70 k-points, spin-polarised): from 23 min (3 steps) to 64 min (8 steps) on 32 vCPUs, summing to 2.7 h.", "Together these used 182 vCPU-hours."]}}